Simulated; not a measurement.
{"formula": "RbNa2AgF8", "space_group": "P-1", "property": "Bader charges", "method": {"name": "r²SCAN, with Bader's analysis of the density", "program": "our DFT code", "known_error": "In our tests on over 100 crystals, our DFT code's and VASP's mean charges of an element differed by 0.01 e in the median, and by about 0.3 e at most, in perchlorates, where our DFT code's match a calculation with all the electrons."}, "notes": ["Sites are numbered by element in the order of the structure's list, and are given only where an element's atoms differ by 0.05 e or more.", "A Bader charge is not an oxidation state: in a salt it's usually smaller, and in an alloy it also counts how the atoms share the space.", "Our own script averages the atoms' charges, and gives any maximum of the density on a bond between two like atoms of a non-metal or metalloid to those atoms.", "The remaining notes are on the crystal's structure and ground state.", "r²SCAN can choose the wrong magnetic order, or give one to a crystal that really has none."], "caution": "The crystal's structure or ground state is in some doubt; see the notes after the results.", "values": {"mean_charges_e": {"Rb": 0.92, "Na": 0.92, "Ag": 1.79, "F": -0.57}, "charges_of_unlike_sites_e": {"F1": -0.57, "F2": -0.59, "F3": -0.45, "F4": -0.66}, "mean_basin_volumes_Å3": {"Rb": 25.6, "Na": 8.7, "Ag": 11.1, "F": 16.0}}, "structure": {"cell": {"a": 4.961, "b": 4.856, "c": 7.731, "alpha": 95.36, "beta": 95.66, "gamma": 91.69}, "sites": [["Rb", "1a", 0, 0, 0], ["Na", "2i", 0.4662, 0.4772, 0.723], ["Ag", "1b", 0, 0, 0.5], ["F", "2i", 0.1553, 0.7821, 0.3178], ["F", "2i", 0.2345, 0.3095, 0.4653], ["F", "2i", 0.3038, 0.4972, 0.9988], ["F", "2i", 0.2906, 0.9086, 0.7029]], "relaxed_in": "r²SCAN", "starting_structure": "a calculated one from the Alexandria database"}, "ground_state": {"method": "r²SCAN", "program": "our DFT code", "energy_above_hull_meV_per_atom": 52, "magnetic_order": "antiferromagnetic"}, "notes_on_the_results": {"notes": ["The remaining notes are on the crystal's structure and ground state.", "Started from a learned potential's guess instead, DFT relaxes the crystal into another form, with space group P-1 and 14.66 Å³ per atom, which is 10 meV per atom lower, and which the energy above the hull doesn't count.", "Without a U, the gap in r²SCAN of a compound with moments on an open d shell can be several times too narrow."]}, "run_times": {"this_property": ["Our DFT code, r²SCAN single point with Bader charges (24 atoms, 128 k-points, spin-polarised): 1.8 min on 16 vCPUs (Intel Xeon)."]}}